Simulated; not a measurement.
{"formula": "RaSbO2Cl", "space_group": "Cmcm", "property": "electric field gradients and quadrupole couplings", "method": {"name": "r²SCAN", "program": "dft", "known_error": "In our tests on 74 crystals, 83 quadrupole couplings of various elements lay typically 10% from the measured ones, and within 25% four times in five, though small ones can be far off."}, "notes": ["The gradients are for atoms at rest. Vzz is the tensor's principal value of largest size. A coupling is the size of eQVzz/h, for the isotope's tabulated quadrupole moment Q (Stone, IAEA, INDC(NDS)-0833, 2021).", "Spin–orbit coupling is left out, which can move the gradients at and beside Sb. In our tests it moved some heavy elements' by next to nothing, and Bi's in Bi₂Se₃ by over half.", "We haven't compared a gradient at Ra with measurement, so the known error doesn't cover it.", "The remaining notes are on the crystal's structure and ground state.", "Nearly all the compounds of Ra from which the hull is built are copies of like elements' compounds, so a missing competing phase is likelier than usual.", "The gap in r²SCAN is typically 20 to 30% too narrow, by our tests."], "values": {"sites": {"Ra": {"Vzz_1e21_V_per_m2": -2.7, "asymmetry": 0.64}, "Sb": {"Vzz_1e21_V_per_m2": -29.8, "asymmetry": 0.29, "isotope": "121Sb", "quadrupole_coupling_size_MHz": 392, "highest_NQR_line_MHz": 116}, "O": {"Vzz_1e21_V_per_m2": 7.02, "asymmetry": 0.66, "isotope": "17O", "quadrupole_coupling_size_MHz": 4.34, "highest_NQR_line_MHz": 1.22}, "Cl": {"Vzz_1e21_V_per_m2": -0.63, "asymmetry": 0.37, "Vzz_axis": "along c", "isotope": "35Cl", "quadrupole_coupling_size_MHz": 1.25, "highest_NQR_line_MHz": 0.639}}}, "structure": {"cell": {"a": 5.993, "b": 13.448, "c": 5.574}, "sites": [["Ra", "4c", 0, 0.1295, 0.25], ["Sb", "4c", 0, 0.4345, 0.25], ["O", "8e", 0.2876, 0, 0], ["Cl", "4c", 0, 0.7482, 0.25]], "relaxed_in": "r²SCAN", "starting_structure": "a guess, made by putting other elements into another crystal's structure, with its cell estimated from like compounds, by learned potentials and a fit to DFT's volumes"}, "ground_state": {"method": "r²SCAN", "program": "dft", "energy_above_hull_meV_per_atom": 0, "magnetic_order": "none"}, "notes_on_the_results": {"notes": ["By Löwdin's projections, Cl's p orbital along the axis of Vzz holds 1.83 electrons, and the two across it 1.84 each on average. These counts move charge from anions to cations, so they compare only between sites with like neighbours, and to about 0.03 electron. In our tests an imbalance of under 0.2 electron followed the gradient poorly."]}, "run_times": {"this_property": ["r²SCAN single point with electric field gradients (10 atoms, 160 k-points): 26 s on 4 vCPUs (Intel Xeon).", "r²SCAN single point (10 atoms, 160 k-points): 37 s on 4 vCPUs (Intel Xeon).", "Together these used 4.2 vCPU-minutes."]}}